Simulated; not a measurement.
{"material": "amorphous Al₂O₃", "defect": "Mn in place of Al", "method": "These results are calculated by density functional theory, in the hybrid HSE06 unless a key names another functional. The film is modelled by 6 periodic cells, with no surface, which were chosen from 8 for a low energy and a wide gap. First the learned potential PET-MAD-S 1.6 quenched them from the melt at about 60 K/ps, with springs to keep hot anions from pairing. r²SCAN then aged each by keeping whichever of over 100 local disturbances lowered it, and r²SCAN+rVV10 relaxed it to zero stress. Plain r²SCAN then relaxed its atoms once more. Each site is a random Al atom of a cell. The film only relaxes about the defect, and isn't melted or annealed with it, so an impurity that was there during growth may be bonded otherwise. Our plane-wave PAW DFT code relaxed each charge at fixed volume and spin, first in r²SCAN (500 eV) from distorted starts and from the neighbouring charges' structures, and then in HSE06 (450 eV) from the best of those, at the k-point (¼, ¼, ¼), with Γ too for the band edges. Spin–orbit coupling and zero-point motion are left out. Charged cells have Kumagai and Oba's correction, and vertical levels that of Gake et al., both in our own code, with the film's dielectric constants from perturbation theory in r²SCAN, at Γ in one to three of its cells.", "known_error": "In our tests, mostly on vacancies, H and main-group guests in oxides and nitrides, a site's thermodynamic level in HSE06 moved by 0.05 eV in VASP at the same structures (root mean square), by 0.2 in a cell four times as large, and by 0.2 with 60% more starts, which moved a mean of six sites by 0.1. Most hardly moved, and a few by 1 eV or more. Those starts moved HSE06's vertical levels by 0.4 eV, and formation energies in both HSE06 and r²SCAN by 0.2, apart from two sites in Si₃N₄. Where we compared them, HSE06's gaps of such cells lay from about 1.5 eV under measured ones (SiO₂ and AlN) to about 1 over (Nb₂O₅), so whether a level near an edge is in a real film's gap isn't settled.", "check_against_measurements": "In HSE06, eleven vertical levels in amorphous oxides were 0.9 eV from measured absorption, photoemission and detrapping energies (root mean square), which misses our bar of 0.6, though an absorption also has the attraction that these leave out. The error in a change was 1.2 eV, against 2.1 for predicting none. HSE06's thermodynamic levels in two silicate glasses failed against redox potentials in melts: under 80% of pairs were in order, and changes were worse than predicting none. A melt compensates each charge and these cells don't, and the errors follow the defect's charge, by about 1 eV for each unit.", "definitions": "A level is the Fermi level at which two relaxed charges are equal in energy, whatever barrier lies between them. A vertical level keeps the atoms of its first charge, and has no attraction between electron and hole. Each method's edges are its own highest filled and lowest empty levels of the same cell with nothing added. They can be tail states, and they and the film's own traps can lie on the miscoordinated atoms that a fast quench leaves. U is the level at which a charge gains an electron less that at which it loses one. It is given only at sites where every carrier is on or beside the defect, and the spin on the Mn changes in both steps with no bond between anions made or broken, so its mean needn't be the difference of the mean levels. A carrier counts as spread if under about half of it lies in a sphere of 15 atoms' volume. So small a cell can't hold a shallow, hydrogen-like state. A state with no unpaired electron is spin-restricted. Each method has its own state of each charge, which is the lowest that it found, except that one with a spread carrier has to be 0.7 eV lower to count, and one with a carrier trapped elsewhere 0.5 eV. Charges that weren't tried can be lower, as the film itself can trap further carriers. A bond is any contact within 0.45 Å of the covalent radii's sum that no third atom bridges at over 80°. Formation energies have the Fermi level at the method's own valence edge, and exchange atoms with δ-Mn and fcc Al. They leave out what the glass itself gained, where undoing the defect shows a gain. If the Mn held all the change, its formal valence would be the charge plus 3. An atom's spin or share is that in its Voronoi cell.", "charges_tried": ["+2", "+1", "0", "−1"], "site": "1 of 6", "place_angstrom": [8.69, 9.91, 3.99], "bonds_of_the_Al_that_was_there_in_r2scan": "O at 1.74, O at 1.76, O at 1.78, O at 1.83 Å", "the_host_cells_atoms_by_number_of_bonds_in_r2scan": {"Al": {"4": 16, "5": 25, "6": 3}, "O": {"3": 57, "4": 9}}, "structure_before_relaxing_made_from_the_r2scan_host": {"lattice_angstrom": [[10.449, 0.259, -0.019], [0.262, 10.756, 0.165], [-0.018, 0.166, 10.526]], "positions_angstrom": {"Al1": [6.58, 10.98, 6.12], "Al2": [1.52, 3.31, 2.31], "Al3": [10.37, 10.93, 10.51], "Al4": [8.77, 9.14, 6.63], "Al5": [0.96, 8.06, 4.69], "Al6": [7.98, 6.15, 5.68], "Al7": [7.41, 5.79, 0.95], "Al8": [1.61, 1.05, 4.25], "Al9": [6.87, 8.11, 9.58], "Al10": [3.22, 6.97, 6.41], "Al11": [0.59, 3.12, 9.96], "Al12": [7.49, 10.69, 8.89], "Al13": [1.97, 8.17, 0.34], "Al14": [7.81, 3.78, 6.49], "Al15": [9.69, 1.61, 2.25], "Al16": [3.84, 7.44, 8.91], "Al17": [6.01, 8.2, 6.85], "Al18": [8.77, 5.45, 8.91], "Al19": [4.64, 2.1, 4.0], "Al20": [2.36, 0.94, 8.54], "Al21": [9.95, 7.95, 9.27], "Al22": [9.3, 7.01, 3.03], "Al23": [0.28, 5.63, 0.72], "Al24": [6.92, 1.86, 1.5], "Al25": [3.53, 3.02, 10.41], "Al26": [8.29, 2.46, 8.82], "Al27": [2.07, 0.73, 1.0], "Al28": [0.48, 2.52, 6.94], "Al29": [1.43, 8.69, 7.69], "Al30": [2.34, 6.33, 3.1], "Al31": [4.79, 7.46, 1.51], "Al32": [3.37, 9.71, 3.6], "Al33": [5.03, 2.28, 7.23], "Al34": [3.55, 10.23, 6.75], "Al35": [7.92, 4.07, 3.42], "Al36": [2.69, 4.0, 5.0], "Al37": [4.94, 5.2, 5.42], "Al38": [5.03, 4.35, 2.28], "Al39": [3.0, 4.25, 7.91], "Al40": [9.11, 1.53, 5.36], "Al41": [6.05, 3.78, 9.64], "Al42": [5.94, 10.16, 3.1], "Al43": [8.3, 9.64, 1.15], "O44": [1.94, 4.58, 3.37], "O45": [7.37, 9.26, 7.85], "O46": [2.87, 2.28, 4.47], "O47": [5.61, 1.81, 5.51], "O48": [8.24, 3.07, 4.85], "O49": [7.26, 5.09, 9.97], "O50": [0.45, 1.38, 5.6], "O51": [5.01, 6.96, 5.99], "O52": [10.07, 8.86, 7.75], "O53": [2.48, 8.13, 3.67], "O54": [6.75, 4.95, 2.36], "O55": [8.8, 0.74, 9.12], "O56": [8.7, 5.3, 7.07], "O57": [3.09, 5.77, 5.11], "O58": [8.58, 5.74, 4.06], "O59": [0.42, 1.44, 0.49], "O60": [3.13, 1.2, 10.1], "O61": [4.38, 0.35, 3.52], "O62": [6.9, 3.4, 7.97], "O63": [2.2, 10.81, 2.81], "O64": [1.96, 10.34, 7.85], "O65": [0.55, 2.14, 3.14], "O66": [9.4, 3.76, 9.33], "O67": [7.03, 10.84, 1.94], "O68": [7.63, 7.79, 6.01], "O69": [8.44, 10.92, 6.26], "O70": [6.68, 4.94, 5.61], "O71": [0.93, 1.95, 8.52], "O72": [2.21, 3.86, 9.5], "O73": [0.57, 3.97, 1.0], "O74": [9.1, 6.2, 1.45], "O75": [1.55, 7.63, 6.25], "O76": [3.39, 8.48, 7.52], "O77": [3.28, 6.01, 8.01], "O78": [5.64, 2.51, 2.51], "O79": [9.16, 0.23, 1.28], "O80": [1.66, 3.81, 6.61], "O81": [7.11, 9.7, 10.31], "O82": [8.29, 7.22, 9.16], "O83": [4.59, 4.06, 4.02], "O84": [6.38, 7.2, 0.72], "O85": [4.09, 6.06, 2.31], "O86": [1.51, 6.75, 1.33], "O87": [4.86, 3.98, 0.5], "O88": [5.26, 9.76, 6.36], "O89": [4.51, 3.19, 8.81], "O90": [9.11, 2.58, 7.05], "O91": [0.46, 6.75, 3.66], "O92": [5.56, 7.6, 8.55], "O93": [9.7, 9.16, 10.57], "O94": [8.35, 2.8, 2.16], "O95": [4.81, 8.87, 2.59], "O96": [3.57, 1.15, 7.28], "O97": [8.56, 8.64, 2.68], "O98": [4.19, 3.9, 6.51], "O99": [6.98, 2.36, 10.28], "O100": [3.71, 7.99, 10.61], "O101": [1.62, 10.07, 10.91], "O102": [6.21, 0.95, 7.76], "O103": [2.65, 10.26, 5.2], "O104": [9.19, 0.72, 3.74], "O105": [2.79, 2.45, 1.48], "O106": [7.01, 10.05, 4.48], "O107": [9.82, 9.03, 5.05], "O108": [10.35, 6.18, 9.54], "O109": [1.44, 7.9, 9.27], "Mn110": [8.69, 9.91, 3.99]}}, "gap_in_hse06_ev": 5.67, "gap_in_r2scan_ev": 4.57, "levels": [{"charges": "+2/+1", "above_valence_edge_in_hse06_ev": -0.15, "below_conduction_edge_in_hse06_ev": 5.82, "above_valence_edge_in_r2scan_ev": -0.47, "notes_on_hse06": ["Here it lies below the valence edge, so charge +2 is at best metastable."]}, {"charges": "+1/0", "above_valence_edge_in_hse06_ev": 1.31, "below_conduction_edge_in_hse06_ev": 4.36, "above_valence_edge_in_r2scan_ev": 1.05}, {"charges": "0/−1", "above_valence_edge_in_hse06_ev": 3.43, "below_conduction_edge_in_hse06_ev": 2.24, "above_valence_edge_in_r2scan_ev": 2.99}], "vertical_levels": [{"from_charge": "+2", "to_charge": "+1", "above_valence_edge_in_hse06_ev": 1.51, "below_conduction_edge_in_hse06_ev": 4.16}, {"from_charge": "+1", "to_charge": "0", "above_valence_edge_in_hse06_ev": 3.1, "below_conduction_edge_in_hse06_ev": 2.57}, {"from_charge": "0", "to_charge": "+1", "above_valence_edge_in_hse06_ev": -0.07, "below_conduction_edge_in_hse06_ev": 5.75, "notes_on_hse06": ["Here it lies within the valence band."]}, {"from_charge": "0", "to_charge": "−1", "above_valence_edge_in_hse06_ev": 5.12, "below_conduction_edge_in_hse06_ev": 0.55}, {"from_charge": "−1", "to_charge": "0", "above_valence_edge_in_hse06_ev": 1.85, "below_conduction_edge_in_hse06_ev": 3.82}], "u_by_charge_in_hse06_ev": {"+1": 1.47, "0": 2.12}, "states_in_hse06": [{"charge": "+2", "unpaired_electrons": 2, "carriers": "on or beside the defect", "formation_energy_in_r2scan_ev": 2.95, "correction_included_in_hse06_ev": 1.07, "bonds_of_the_added_Mn": "O at 1.67, O at 1.68, O at 1.74, O at 1.89, O at 2.00 Å", "atoms_with_most_spin": [{"atom": "Mn110", "spin": 2.06}], "other_minima": [{"uncorrected_energy_over_this_in_hse06_ev": -0.18, "unpaired_electrons": 4, "carriers": "some trapped elsewhere in the film"}], "unpaired_electrons_tried_in_either_method": [0, 2, 4], "starts": {"HSE06": 2, "r²SCAN": 17}, "largest_force_ev_per_angstrom": 0.038, "relaxed_positions_of_atoms_that_moved_over_0.15_angstrom": {"Al1": [6.54, 10.96, 6.43], "Al9": [6.83, 8.01, 9.7], "Al15": [9.76, 1.74, 2.0], "Al42": [5.91, 10.14, 2.95], "O45": [7.33, 9.52, 7.7], "O69": [8.41, 10.85, 5.94], "O97": [8.71, 8.73, 2.74], "O102": [6.23, 1.04, 7.88], "O106": [7.01, 9.79, 4.33], "Mn110": [8.67, 9.98, 4.16]}}, {"charge": "+1", "unpaired_electrons": 3, "carriers": "on or beside the defect", "lowest_of_the_charges_tried_at_fermi_levels": "below 1.31 eV", "formation_energy_in_r2scan_ev": 2.48, "correction_included_in_hse06_ev": 0.3, "bonds_of_the_added_Mn": "O at 1.74, O at 1.77, O at 1.84, O at 1.91, O at 2.18, O at 2.25 Å", "atoms_with_most_spin": [{"atom": "Mn110", "spin": 2.85}], "other_minima": [{"uncorrected_energy_over_this_in_hse06_ev": 0.12, "unpaired_electrons": 3}], "unpaired_electrons_tried_in_either_method": [1, 3], "starts": {"HSE06": 2, "r²SCAN": 10}, "largest_force_ev_per_angstrom": 0.02, "relaxed_positions_of_atoms_that_moved_over_0.15_angstrom": {"Al1": [6.61, 11.0, 6.35], "Al4": [8.75, 9.21, 6.47], "Al43": [8.36, 9.5, 1.07], "O45": [7.35, 9.35, 7.73], "O55": [8.77, 0.74, 9.27], "O67": [7.24, 10.8, 2.07], "O79": [9.35, -0.03, 1.54], "O97": [8.45, 8.46, 2.56], "O104": [9.11, 0.88, 3.79], "O106": [7.19, 9.92, 4.45], "O107": [9.81, 9.21, 4.82], "Mn110": [8.73, 10.06, 3.58]}}, {"charge": "0", "unpaired_electrons": 4, "carriers": "on or beside the defect", "lowest_of_the_charges_tried_at_fermi_levels": "above 1.31 eV and below 3.43 eV", "formation_energy_in_r2scan_ev": 3.53, "bonds_of_the_added_Mn": "O at 1.77, O at 1.91, O at 1.93, O at 1.96, O at 2.23 Å", "atoms_with_most_spin": [{"atom": "Mn110", "spin": 3.68}], "unpaired_electrons_tried_in_either_method": [0, 2, 4], "starts": {"HSE06": 1, "r²SCAN": 12}, "largest_force_ev_per_angstrom": 0.034, "relaxed_positions_of_atoms_that_moved_over_0.15_angstrom": {"O79": [9.22, 0.04, 1.5], "O97": [8.41, 8.47, 2.58], "O104": [9.25, 0.84, 3.84], "Mn110": [8.83, 10.0, 3.64]}}, {"charge": "−1", "unpaired_electrons": 5, "carriers": "on or beside the defect", "lowest_of_the_charges_tried_at_fermi_levels": "above 3.43 eV", "formation_energy_in_r2scan_ev": 6.52, "correction_included_in_hse06_ev": 0.15, "bonds_of_the_added_Mn": "O at 1.93, O at 2.00, O at 2.00, O at 2.05 Å", "atoms_with_most_spin": [{"atom": "Mn110", "spin": 4.54}], "unpaired_electrons_tried_in_either_method": [1, 3, 5], "starts": {"HSE06": 1, "r²SCAN": 12}, "largest_force_ev_per_angstrom": 0.04, "relaxed_positions_of_atoms_that_moved_over_0.15_angstrom": {"O97": [8.4, 8.41, 2.47], "O104": [9.4, 0.82, 3.8], "O106": [6.84, 10.07, 4.54], "Mn110": [8.7, 9.91, 3.83]}}]}